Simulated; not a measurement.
{"formula": "Ba2SrZn2Ga2", "space_group": "R-3m", "property": "plasma frequency and Fermi velocity", "method": {"name": "r²SCAN+rVV10", "program": "The DFT code and BoltzTraP2 26.3.1", "known_error": "In our tests on 28 metals, its plasma frequencies missed the measured ones by 13% in the median and were mostly too high, most of all in the magnets Fe and FeSn, at 1.7 and 2.6 times the measured."}, "notes": ["BoltzTraP2 interpolated the bands from 111 irreducible k-points. The sums over the Fermi surface are at 300 K, without spin–orbit coupling. The plasma frequency is Drude's, unscreened. All electrons are taken to have one mean free path λ, which isn't calculated. Correlations that make electrons heavier are left out.", "These are the figures of the magnetic order that is given, and can change much with that order.", "The remaining notes are on the crystal's structure and ground state.", "r²SCAN+rVV10 can give a metal moments that are too large, or that the real one lacks, and can choose the wrong order."], "caution": "The crystal's structure or ground state is in some doubt; see the notes after the results.", "structure": {"cell": {"a": 4.567, "c": 37.383}, "sites": [["Ba", "6c", 0, 0, 0.1131], ["Sr", "3a", 0, 0, 0], ["Zn", "6c", 0, 0, 0.387], ["Ga", "6c", 0, 0, 0.2775]], "relaxed_in": "r²SCAN+rVV10", "starting_structure": "a calculated one from the Alexandria database"}, "values": {"plasma_frequency_eV": 2.26, "rms_fermi_velocity_1e5_m_per_s": 3.41, "resistivity_times_mean_free_path_1e-16_ohm_m2": 36.1, "lowest_plasma_frequency_eV": 1.94, "highest_plasma_frequency_eV": 2.4, "resistivity_times_mean_free_path_along_best_axis_1e-16_ohm_m2": 32.5, "resistivity_times_mean_free_path_along_worst_axis_1e-16_ohm_m2": 46.4, "spin_polarisation_of_current_percent": 44}, "ground_state": {"method": "r²SCAN+rVV10", "program": "dft", "energy_above_hull_meV_per_atom": 24, "magnetic_order": "ferromagnetic", "kind_of_order_is_decided_in_this_method": false}, "notes_on_the_results": {"notes": ["The plasma frequency is 2.40 eV in the ab plane and 1.94 along c, with a root mean square of 2.26.", "The resistivity times λ is 32.5 × 10⁻¹⁶ Ω m² in the ab plane and 46.4 along c, with a harmonic mean of 36.1.", "The mean plasma frequency is 1.91 eV for the majority spin and 1.20 eV for the minority spin, which add in squares. In these sums the two spins have 0.40 and 0.14 states per eV and atom, with root-mean-square velocities of 3.36 and 3.56 × 10⁵ m/s. With one relaxation time, the current's spin polarisation is 44%, in favour of the majority spin.", "The remaining notes are on the crystal's structure and ground state.", "The magnetic order is undecided, since no order with opposed spins was tried."]}, "run_times": {"this_property": ["r²SCAN+rVV10 single point with band energies, 3 runs (7 atoms, 432 k-points, spin-polarised): from 15 s (bands at 49 k-points) to 23 s (bands at 320 k-points) on 16 vCPUs (AMD EPYC), summing to 57 s.", "BoltzTraP2, band interpolation and Boltzmann transport, 2 runs (7 atoms, 12 bands): 5 s (49 irreducible k-points) and 6 s (111 irreducible k-points) on 4 vCPUs (AMD EPYC).", "Together these used 16 vCPU-minutes."]}}